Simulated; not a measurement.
{"formula": "K2HfH6", "space_group": "P-62m", "property": "point defect", "of": {"defect": "Ta on Hf's site"}, "method": {"name": "HSE06 supercell at one k-point, with the atoms held where r²SCAN left them after a search in PBEsol, and corrected for its size", "program": "VASP 6.6.1, with our DFT code for the band gap and the permittivities, and pydefect 0.10.1 for the correction"}, "notes": ["Charges from +1 to −1 were calculated, in a supercell of 81 atoms whose images lie 9.8 Å apart. There, at one mean-value k-point, away from Γ, VASP relaxed 14 defect structures with PBEsol, and then, with r²SCAN, the best at each charge that the defect held. A relaxation stops, often at its first step in the second functional, once it is predicted to gain under 4 meV more in the first or 8 meV in the second, and that gain is counted. One that runs out of steps may have up to 50 meV left. The size correction (after Kumagai and Oba) uses a static permittivity of 5.9 to 8.9 by axis.", "Where Ta has a partly filled d or f shell, its levels are less sure, since its structures and spins come from semilocal functionals, and a hybrid too can misplace such a shell.", "Each charge's spin was chosen at a k-point that splits degenerate levels, and in PBEsol unless another came close there, so a higher one may be the true one. Only the nearest neighbours are listed, so longer bonds may be left out.", "Spin–orbit coupling is left out, though it is strong in the 5d shell of Ta, so any level or spin that involves that shell is less sure.", "The remaining notes are on the crystal's structure and ground state.", "The gap in r²SCAN is typically 20 to 30% too narrow, by our tests."], "caution": "Some of these results are doubtful; see the notes after them.", "structure": {"cell": {"a": 6.318, "c": 3.257}, "sites": [["K", "2c", "1/3", "2/3", 0], ["Hf", "1b", 0, 0, 0.5], ["H", "3f", 0.1972, 0, 0], ["H", "3g", 0.6916, 0, 0.5]], "relaxed_in": "r²SCAN", "starting_structure": "a guess, made by putting other elements into another crystal's structure, and relaxing or resizing it with learned potentials"}, "values": {"host_band_gap_eV": 4.88, "stable_charges": [1, 0, -1], "transition_levels": [{"charges": "+1/0", "above_valence_band_eV": 4.04, "below_conduction_band_eV": 0.85}, {"charges": "0/-1", "above_valence_band_eV": 4.36, "below_conduction_band_eV": 0.52}]}, "ground_state": {"method": "r²SCAN", "program": "our DFT code", "energy_above_hull_meV_per_atom": 0, "magnetic_order": "none"}, "notes_on_the_results": {"notes": ["VASP then ran HSE06 on three of the defect's structures and on the perfect cell, with the atoms held. Those are the states that were stable in r²SCAN or might become so, with any other spin that lay lowest in PBEsol but that neither of the two could hold, and the hybrid hasn't tested any other charge. The valence-band top is the perfect cell's highest level, moved by r²SCAN's step from its k-point to the true top, and the gap of 4.9 eV is HSE06's by our DFT code. These values leave out spin–orbit coupling, which narrows the ground state's gap by 0.10 eV.", "As the Fermi level rises through the gap, the defect's charge goes from +1 to 0, then −1. (+1/0) lies 4.04 eV above the valence-band top and 0.85 eV below the conduction-band bottom. (0/−1) lies 4.36 eV above the valence-band top and 0.52 eV below the conduction-band bottom.", "Counting from the valence-band top, the study from r²SCAN's energies, in the same gap, has (+1/0) at 3.97 eV; (0/−1) at 4.35 eV.", "At a charge of +1, it has 9 H at 1.82 to 1.92 Å, where Hf had 9 H at 1.95 to 2.05 Å. At a charge of 0, with one unpaired electron and 71% of the atoms' spin on one Ta and two Hf, it has 9 H at 1.83 to 1.94 Å, where Hf had 9 H at 1.95 to 2.05 Å. At a charge of −1, it has 8 H at 1.85 to 1.94 Å, where Hf had 9 H at 1.95 to 2.05 Å (of which 1 H is now 3.76 Å away), and one H atom has moved 1.6 Å away from the defect's site.", "HSE06 often makes so wide a gap too narrow, by a few tenths of an eV or, in the widest, by over 2 eV, so levels may lie further from one edge or both than is given, and one just inside the true gap may be missed."], "on_the_method": {"known_error": "Twenty donors' levels were 0.13 eV from measured ones on average, but the eight deeper than 0.1 eV were 0.3 off and the worst 1.2."}}, "run_times": {"this_property": ["Our DFT code, r²SCAN single point (9 atoms, 112 k-points): 7 s on 4 vCPUs (Intel Xeon).", "Our DFT code, HSE06 single point with band energies (9 atoms, 54 k-points, bands at 4 k-points): 17 s on 16 vCPUs (Intel Xeon).", "Our DFT code, r²SCAN single point with band energies (9 atoms, 225 k-points, bands at 4 k-points): 13 s on 4 vCPUs (Intel Xeon).", "Our DFT code, r²SCAN DFPT Γ-point phonons, permittivity and Born charges with their ground state (9 atoms, 112 k-points, further k-points of its own for the field's response): 12 s on 16 vCPUs (Intel Xeon).", "pydefect, finite-size charge corrections, 16 runs: 2 to 3 s each on 4 vCPUs, summing to 40 s.", "Its runs, timed or not, include those on the perfect crystal, and the semilocal search for the defect's structures."]}}